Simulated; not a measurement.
{"formula": "MoF6", "space_group": "Im-3m", "property": "Bader charges", "method": {"name": "r²SCAN+rVV10, with Bader's analysis of the density", "program": "our DFT code", "known_error": "In our tests on over 100 crystals, our DFT code's and VASP's mean charges of an element differed by 0.01 e in the median, and by about 0.3 e at most, in perchlorates, where our DFT code's match a calculation with all the electrons."}, "notes": ["A Bader charge is not an oxidation state: in a salt it's usually smaller, and in an alloy it also counts how the atoms share the space.", "Our own script averages the atoms' charges, and gives any maximum of the density on a bond between two like atoms of a non-metal or metalloid to those atoms.", "The remaining notes are on the crystal's structure and ground state.", "A real form can lie above another if it is made at high pressure or temperature. DFT can also misrank two forms, as r²SCAN puts rutile above anatase, and hcp Co above bcc.", "In a crystal of molecules, the gap in r²SCAN+rVV10 was typically 35 to 45% narrower than by G₀W₀ in our tests."], "values": {"mean_charges_e": {"Mo": 3.25, "F": -0.54}, "mean_basin_volumes_Å3": {"Mo": 7.9, "F": 16.6}}, "structure": {"cell": {"a": 6.324}, "sites": [["Mo", "2a", 0, 0, 0], ["F", "12e", 0.2891, 0, 0]], "relaxed_in": "r²SCAN+rVV10", "starting_structure": "a calculated one from the Materials Project"}, "ground_state": {"method": "r²SCAN+rVV10", "program": "our DFT code", "energy_above_hull_meV_per_atom": 46, "magnetic_order": "none"}, "notes_on_the_results": {"notes": ["The basins leave out 15% of the cell, where the density is under 0.001 electrons per bohr³.", "The remaining notes are on the crystal's structure and ground state.", "The crystal lies 46 meV per atom above another structure of this formula, a measured one (COD 4343834) in space group Pnma."]}, "run_times": {"this_property": ["Our DFT code, r²SCAN+rVV10 single point with Bader charges (7 atoms, 7×7×7 k-mesh): 11 s on 4 vCPUs (Intel Xeon)."]}}